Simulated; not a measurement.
{"formula": "PbBiIO6", "space_group": "P312", "property": "band gap", "method": {"name": "HSE06, without phonons or spin–orbit coupling, but for the values that name the coupling", "program": "dft", "known_error": "In our tests on ten halides of Tl or Pb, HSE06 without spin–orbit coupling missed the measured gap by 0.3 eV on average, either way."}, "notes": ["HSE06's band edges were sought on its k-mesh, at points where the ground state's bands lie at or near their edges, and where its own levels pointed to a narrower gap. So a place that symmetry doesn't fix is usually taken from those bands, and is only rough.", "The change that spin–orbit coupling makes to the gap is from HSE06 made self-consistent with it.", "In our tests on five halides of Tl or Pb, HSE06's gap with the coupling was 0.4 to 1.0 eV narrower than the measured one.", "Coordinates of k are in the reciprocal axes of the conventional cell."], "structure": {"cell": {"a": 5.749, "c": 5.072}, "sites": [["Pb", "1a", 0, 0, 0], ["Bi", "1d", "1/3", "2/3", 0.5], ["I", "1f", "2/3", "1/3", 0.5], ["O", "6l", 0.399, 0.0588, 0.7125]], "relaxed_in": "r²SCAN", "starting_structure": "a calculated one from the Alexandria database"}, "values": {"band_gap_eV": 3.02, "gap_type": "indirect", "valence_top_at": "Γ", "conduction_bottom_at": "near k = (0.65, −0.33, 0.17)", "least_direct_gap_eV": 3.22, "least_direct_gap_at": "near k = (0.65, −0.33, 0.13)", "band_gap_with_spin_orbit_eV": 2.64, "least_direct_gap_with_spin_orbit_eV": 2.83}, "ground_state": {"method": "r²SCAN", "program": "dft", "energy_above_hull_meV_per_atom": 74, "band_gap_eV": 2.23, "band_gap_with_spin_orbit_eV": 1.89, "magnetic_order": "none"}, "run_times": {"this_property": ["HSE06 single point with band energies, 2 runs (9 atoms): 27 s (36 k-points, bands at 3 k-points) and 44 s (80 k-points, bands at 4 k-points) on 16 vCPUs (Intel Xeon).", "HSE06+SOC single point with band energies (9 atoms, 36 k-points, bands at 3 k-points): 2.2 min on 16 vCPUs (Intel Xeon).", "Together these used 55 vCPU-minutes."]}}